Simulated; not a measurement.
{"formula": "Cs2CaCe2Se6", "space_group": "C2/m", "property": "band gap under pressure", "method": {"name": "r²SCAN+rVV10, from cells of slightly less and more volume with the shape and atoms relaxed, at 0 K", "program": "dft", "known_error": "In our tests of r²SCAN on nine mostly stiff crystals without moments, the gap's dE/d ln V was on average 1.0 eV from the measured one and its dE/dP 7 meV per GPa, though a soft crystal's error per GPa can be many times that."}, "notes": ["The remaining notes are on the crystal's structure and ground state.", "r²SCAN leaves the 4f electron of trivalent Ce at the Fermi level, which can make an insulator a metal. A partly filled 4f shell has several states in r²SCAN, and a calculation can end in one that is up to 0.1 eV per atom above the lowest.", "The gap in r²SCAN+rVV10 is typically 20 to 30% too narrow, by our tests."], "caution": "The crystal's structure or ground state is in some doubt; see the notes after the results.", "structure": {"cell": {"a": 7.333, "b": 12.734, "c": 8.735, "beta": 105.53}, "sites": [["Cs", "4g", 0, 0.1621, 0], ["Ca", "2c", 0, 0, 0.5], ["Ce", "4h", 0, 0.3339, 0.5], ["Se", "4i", 0.2872, 0, 0.3157], ["Se", "8j", 0.2311, 0.1733, 0.6835]], "relaxed_in": "r²SCAN+rVV10", "starting_structure": "a calculated one from the Alexandria database"}, "values": {"gap_slope_with_pressure_meV_per_GPa": 39.2, "gap_slope_with_log_volume_eV": -1.1, "least_direct_gap_slope_with_log_volume_eV": -1.11, "hydrostatic_bulk_modulus_GPa": 28.0}, "ground_state": {"method": "r²SCAN+rVV10", "program": "dft", "energy_above_hull_meV_per_atom": 46, "band_gap_eV": 1.25, "magnetic_order": "none"}, "notes_on_the_results": {"notes": ["With 2% less and more volume (steps of 0.02 in ln V), and the shape and atoms relaxed, the pressure changes by +0.59 and −0.53 GPa, which is a bulk modulus of 28.0 GPa. Each 1% of volume changes a by 0.26%, b by 0.33% and c by 0.41%, and the angles too.", "The r²SCAN+rVV10 gap changes by +22 meV when squeezed and by −22 meV when stretched, so dE/d ln V is −1.10 eV and dE/dP is 39.2 meV per GPa.", "The least direct gap changes by +22 meV when squeezed and by −23 meV when stretched, so its dE/d ln V is −1.11 eV and its dE/dP is 39.4 meV per GPa.", "The remaining notes are on the crystal's structure and ground state.", "Its Ce comes out tetravalent, with no moment, which is doubtful in a compound without N, O, F or Cl: in our tests Ce was trivalent in all 30 such compounds that had a gap and a measured structure, though most of their formulas ask for that. So the real crystal, if it exists, may have moments on Ce, and then a narrower gap or none, whatever the method's usual error."]}, "run_times": {"this_property": ["r²SCAN+rVV10 relaxation in a fixed cell, 7 runs (11 atoms, 100 k-points): from 7 s to 44 s (both of those: 1 step) on 16 vCPUs, summing to 3.0 min.", "r²SCAN+rVV10 single point with band energies, 3 runs (11 atoms, bands at 35 k-points): from 5 s to 13 s (both of those: 30 k-points) on 16 vCPUs, summing to 27 s.", "Together these used 55 vCPU-minutes."]}}